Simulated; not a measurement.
{"formula": "Ag2CuPdCl6", "space_group": "P1", "property": "band gap", "method": {"name": "HSE06, without phonons or spin–orbit coupling", "program": "dft", "known_error": "In our tests on 44 magnetic insulators of 3d metals, HSE06 missed the measured gap, mostly an edge of absorption, by 0.7 eV on average, and was usually too wide."}, "notes": ["Whether the gap is direct is judged in the zone of the magnetic cell, which is twice as large as the crystal's primitive cell and folds its bands.", "The remaining notes are on the crystal's structure and ground state.", "r²SCAN binds monovalent Cu in halides too weakly against divalent Cu and the metal, by 0.3 to 0.5 eV for each Cu atom in our tests against measurement. So it makes the real CuCl, CuBr and CuI unstable, and halides with less Cu too stable.", "r²SCAN+rVV10 can choose the wrong magnetic order, or give one to a crystal that really has none."], "caution": "The crystal's structure or ground state is in some doubt; see the notes after the results.", "structure": {"cell": {"a": 6.272, "b": 6.406, "c": 6.862, "alpha": 84.51, "beta": 68.26, "gamma": 61.13}, "sites": [["Ag", "1a", 0, 0, 0], ["Ag", "1a", 0.4255, 0.4106, 0.5051], ["Cu", "1a", 0.7972, 0.7293, 0.5408], ["Pd", "1a", 0.2982, 0.2198, 0.0529], ["Cl", "1a", 0.0433, 0.3895, 0.849], ["Cl", "1a", 0.1479, 0.7553, 0.3232], ["Cl", "1a", 0.4484, 0.6918, 0.7462], ["Cl", "1a", 0.5489, 0.0488, 0.2607], ["Cl", "1a", 0.6876, 0.0526, 0.7572], ["Cl", "1a", 0.9187, 0.3827, 0.3492]], "relaxed_in": "r²SCAN+rVV10", "starting_structure": "a calculated one from the Alexandria database"}, "values": {"band_gap_eV": 1.82, "gap_type": "direct", "least_direct_gap_eV": 1.82, "sizes_of_the_largest_moments_within_atomic_spheres_μB": {"Cu": 0.62}}, "ground_state": {"method": "r²SCAN+rVV10", "program": "dft", "energy_above_hull_meV_per_atom": 44, "band_gap_eV": 0.5, "magnetic_order": "antiferromagnetic", "kind_of_order_is_decided_in_this_method": false}, "notes_on_the_results": {"notes": ["The remaining notes are on the crystal's structure and ground state.", "The crystal's relaxation moved far from the starting structure.", "The magnetic order is undecided, since the lowest states are too close to rank with confidence.", "The gap depends on the order: in r²SCAN+rVV10 and on the same k-points, another state, with a net moment of 1.0 μB per formula unit, has a gap that is 0.07 eV narrower."]}, "run_times": {"this_property": ["HSE06 single point with band energies (20 atoms, 18 k-points, bands at 9 k-points, spin-polarised): 60 s on 16 vCPUs (AMD EPYC)."]}}